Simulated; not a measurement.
{"formula": "Rb2CaP4O12", "space_group": "I-4", "property": "spin–orbit splittings at the band edges", "method": {"name": "r²SCAN with spin–orbit coupling", "program": "dft", "known_error": "In our tests on 11 semiconductors with no atom heavier than tellurium, r²SCAN's split-off energies were typically 5% under the measured ones (in Carrier and Wei, arXiv:cond-mat/0403409), while its gaps are usually too narrow, and its spin splittings have had only one test against measurement (Sakano et al., arXiv:1205.3005)."}, "notes": ["The bands, and so the gap, were made self-consistent with spin–orbit coupling, with no atom moved.", "Coordinates of k are in the reciprocal axes of the conventional cell.", "The remaining notes are on the crystal's structure and ground state.", "The gap in r²SCAN is typically 20 to 30% too narrow, by our tests."], "values": {"r²SCAN_gap_without_the_coupling_eV": 6.54, "r²SCAN_gap_with_the_coupling_eV": 6.53, "valence_top_at": "zone-boundary point k = (0.5, 0.5, 0.5)", "conduction_bottom_at": "Γ", "valence_spin_splitting_meV": 10, "conduction_spin_splitting_meV": 0, "conduction_spin_splitting_coefficient_α_eV_Å": "under 0.05"}, "structure": {"cell": {"a": 7.516, "c": 10.028}, "sites": [["Rb", "4e", 0, 0, 0.1715], ["Ca", "2c", 0, 0.5, 0.25], ["P", "8g", 0.1624, 0.2109, 0.5311], ["O", "8g", 0.046, 0.8102, 0.5704], ["O", "8g", 0.1228, 0.6883, 0.0457], ["O", "8g", 0.1771, 0.7381, 0.3428]], "relaxed_in": "r²SCAN", "starting_structure": "a guess, made by putting other elements into another crystal's structure, and relaxing or resizing it with learned potentials"}, "ground_state": {"method": "r²SCAN", "program": "dft", "energy_above_hull_meV_per_atom": 1, "magnetic_order": "none"}, "notes_on_the_results": {"notes": ["Without the coupling, neither edge is a threefold level that lies clear of the other bands, so no split-off energy is given.", "Spins at the valence edge: the band's two branches lie 9.7 meV apart. The edge is a valley away from the k-points at which time reversal makes them meet, so it has no linear coefficient.", "Spins at the conduction edge: the band's two branches lie within 1 meV of each other. Near Γ they have no splitting that is linear in k, or one with a coefficient under 0.05 eV Å."]}, "run_times": {"this_property": ["r²SCAN+SOC single point with band energies (19 atoms, 45 k-points, with a search for the band edges over many further k-points): 1.7 min on 16 vCPUs (Intel Xeon)."]}}